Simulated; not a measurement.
{"material": "Pa-3 CuS₂(100) on P2₁/m Ir₄Si₅(001)", "family": "joints between two conductors", "design": {"substrate": "Ir4Si5", "film": "CuS2", "fit": 1}, "method": "One abrupt interface between two stoichiometric slabs in vacuum, at 0 K, with the film strained to the substrate. Indices are on the axes of each space group's standard setting. Each crystal was relaxed beforehand in r²SCAN+rVV10 in VASP. The learned potential PET-MAD ranked its faces and endings, and with D3 chose the arrangement, and but for magnetic metals and some other magnets set the film's thinning and inner displacements and each slab's far face, which DFT holds as they are. r²SCAN+rVV10 in our DFT code (PAW, 480 eV, dipole correction) relaxed up to 6 Å on each side of the interface, and the same atoms of each slab alone, for up to three pairs of endings. The values are those of the pair with the highest work of separation less the cost of its two cuts, which is the potential's less what the bare slabs gain in DFT.", "check_against_measurements": {"summary": "The works were compared with published values for 30 pairs. The 6 pairs of solid elements, whose values rest on estimated surface energies, were 0.27 J/m² off (root mean square), but the 24 of a metal on a carbide, nitride or boride, mostly measured as liquid drops and then raised by 28% (the median by which the solid metals' calculated surface energies exceed their liquids' measured surface tensions), were 1.3 J/m² too high on average, and their differences hardly beat predicting none (1.15 against 1.26 J/m²). The work functions of 41 faces, nearly all of elements, were 0.31 eV off, and 0.11 eV too low on average. Works between other compounds, and the distance, are unchecked. About a fifth of the library was added after this comparison: most of its magnets, ordered alloys and semimetals, every crystal of over 24 atoms, and those with Pr, Nd or a noble gas.", "properties": {"work of separation": {"bar": "missed, with an error in a change of 1.18 J/m², against a bar of 0.45 and 1.44 for predicting no change", "least_change_taken_as_resolved": "1.45 J/m²"}, "contact potential": {"bar": "missed, with an error in a change of 0.41 eV, against a bar of 0.30 and 0.82 for predicting no change", "least_change_taken_as_resolved": "0.45 eV"}}}, "warnings": ["Nothing tests how far the two crystals would react in time, or whether this interface could be grown. Other faces, endings or oxygen contents can give very different values."], "caution": "Some of these results are doubtful; see the notes after them.", "substrate": {"formula": "Ir4Si5", "space_group": "P2_1/m", "lattice_lengths_A": [5.893, 3.611, 12.346], "face": "(001)", "cells_in_the_ending": 1, "outer_planes_before_relaxing": "Si, Ir at 0.3 Å, Ir at 1.5 Å, Si at 1.9 Å", "on_the_relaxed_bare_face": "each element's outermost atom lies at a depth of 0.0 Å for Si and 0.5 Å for Ir", "bare_work_function_eV": 4.81}, "film": {"formula": "CuS2", "space_group": "Pa-3", "lattice_lengths_A": [5.761, 5.761, 5.761], "face": "(100)", "cells_in_the_ending": 1, "outer_planes_before_relaxing": "S₂, Cu₂ at 0.6 Å, S₂ at 1.2 Å, S₂ at 2.9 Å", "on_the_relaxed_bare_face": "each element's outermost atom lies at a depth of 0.0 Å for S and 0.7 Å for Cu", "note": "The lattice lengths are the unstrained crystal's, and the bare levels the strained film's.", "bare_work_function_eV": 5.43}, "fit": "3 cells of CuS₂(100) on 5 of Ir₄Si₅(001), with [010] along [100], in 106.4 Å² and 162 atoms; the film is strained by +4.5% and +2.3% in the plane and −3.0% along its normal", "values": {"work_of_separation_J_per_m2": 1.75, "shortest_distance_across_A": 2.17, "contact_potential_eV": 0.63}, "standard_errors": {"work_of_separation_J_per_m2": 0.01, "contact_potential_eV": 0.23, "shortest_distance_across_A": 0.02}, "definitions": {"work_of_separation_J_per_m2": "The energy to part the interface into two relaxed slabs, with the film still strained.", "shortest_distance_across_A": "The shortest distance between an atom of the substrate and one of the film.", "contact_potential_eV": "The film's work function less the substrate's, on the bare faces that join.", "standard_errors": "Rough allowances for tied endings, a field in a slab, charge in r²SCAN's bands or a semimetal's gap on the k-mesh. They aren't statistical, and leave out the method's own error."}, "search": ["the learned potential PET-MAD, with D3's dispersion, relaxed 48 placings of 3 pairs of endings, and has a work of separation of 1.95 J/m² for this one", "Ir₄Si₅ ends, before relaxing and in one cell of its face, in Si, Ir at 0.3 Å, Ir at 1.5 Å, Si at 1.9 Å", "CuS₂ ends, before relaxing and in one cell of its face, in S₂, Cu₂ at 0.6 Å, S₂ at 1.2 Å, S₂ at 2.9 Å"], "other_endings": ["in the same DFT with Ir₄Si₅ ending in Si, Si at 1.0 Å, Ir₂ at 1.6 Å, Si at 2.7 Å, which ranks 0.02 J/m² behind: contact potential +1.09 eV and work of separation 1.73 J/m², with a bare work function of 4.34 eV for Ir₄Si₅ and S–Si nearest across (its joined cell's furthest atom, of S, moved 1.53 Å; less sure, for a rearranged joined cell and the start of a reaction or of mixing)", "in the same DFT with Ir₄Si₅ ending in Ir, Si at 0.3 Å, Si at 1.1 Å, Si at 2.1 Å, which ranks 0.19 J/m² behind: contact potential +0.30 eV and work of separation 1.71 J/m², with a bare work function of 5.13 eV for Ir₄Si₅ and S–Si nearest across (its joined cell's furthest atom, of S, moved 1.28 Å; less sure, for a rearranged joined cell and the start of a reaction or of mixing)", "another pair of endings ties with the first, in this ranking or in the potential's alone, so its values could have come first"], "bonding": "shortest distance across 2.17 Å (S–Si, the film's atom first); contacts within 1.17 times their covalent radii and 0.7 Å of both atoms' shortest: S–Si 4.7 per nm² at 2.17–2.24 Å, S–Ir 5.6 per nm² at 2.28–2.53 Å, Cu–Si 1.9 per nm² at 2.43–2.73 Å, Cu–Ir 2.8 per nm² at 2.78–3.01 Å", "structure": {"cell_A": [[0.0, 5.893, 0.0], [-18.057, 0.0, 0.0], [0.0, 0.0, 35.84]], "symbols": "Si Si Ir Ir Si Si Ir Ir Si Si Ir Ir Si Si Si Ir Ir Si Si Si Ir Ir Si Si Ir Ir Si Si Ir Ir Si Si Si Ir Ir Si Si Si Ir Ir Si Si Ir Ir Si Si Ir Ir Si Si Si Ir Ir Si Si Si Ir Ir Si Si Ir Ir Si Si Ir Ir Si Si Si Ir Ir Si Si Si Ir Ir Si Si Ir Ir Si Si Ir Ir Si Si Si Ir Ir Si S S Cu Cu S S S S Cu Cu S S S S Cu Cu S S S S Cu Cu S S S S Cu Cu S S S S Cu Cu S S S S Cu Cu S S S S Cu Cu S S S S Cu Cu S S S S Cu Cu S S S S Cu Cu S S S S Cu Cu S S", "substrate_atoms": 90, "positions_from_the_learned_potential_A": [[-13.54, 4.24, 6.72], [-11.74, 1.4, 7.6], [-13.55, 0.12, 8.25], [-11.74, 3.68, 8.19], [-13.54, 2.4, 9.27], [-11.74, 5.31, 10.06], [-13.54, 0.7, 10.99], [-11.74, 3.05, 10.97], [-13.54, 4.34, 11.88], [-11.74, 1.32, 12.64], [-13.55, 0.03, 13.71], [-11.74, 3.59, 13.74], [-13.54, 2.29, 14.34], [-11.75, 5.47, 15.29], [-11.74, 2.83, 16.13], [-13.57, 1.24, 16.43], [-12.09, 4.79, 17.45], [-13.51, 2.97, 18.05], [-9.93, 4.24, 6.72], [-8.13, 1.4, 7.6], [-9.93, 0.12, 8.25], [-8.13, 3.68, 8.19], [-9.93, 2.4, 9.27], [-8.13, 5.31, 10.06], [-9.93, 0.7, 10.99], [-8.13, 3.05, 10.97], [-9.93, 4.34, 11.88], [-8.13, 1.32, 12.64], [-9.94, 0.03, 13.72], [-8.13, 3.58, 13.72], [-9.93, 2.29, 14.34], [-8.15, 5.44, 15.29], [-8.15, 2.83, 16.14], [-9.92, 1.2, 16.41], [-7.96, 4.8, 17.48], [-10.03, 4.11, 18.23], [-6.32, 4.24, 6.72], [-4.52, 1.4, 7.6], [-6.32, 0.12, 8.25], [-4.51, 3.68, 8.19], [-6.32, 2.4, 9.27], [-4.51, 5.31, 10.06], [-6.32, 0.7, 10.99], [-4.51, 3.05, 10.97], [-6.32, 4.34, 11.88], [-4.51, 1.32, 12.64], [-6.32, 0.01, 13.75], [-4.54, 3.56, 13.74], [-6.35, 2.27, 14.38], [-4.5, 5.38, 15.31], [-4.52, 2.78, 16.1], [-6.3, 1.23, 16.54], [-4.66, 4.68, 17.53], [-6.38, 3.13, 18.08], [-2.71, 4.24, 6.72], [-0.9, 1.4, 7.6], [-2.71, 0.12, 8.25], [-0.9, 3.68, 8.19], [-2.71, 2.4, 9.27], [-0.9, 5.31, 10.06], [-2.71, 0.7, 10.99], [-0.9, 3.05, 10.97], [-2.71, 4.34, 11.88], [-0.9, 1.32, 12.64], [-2.72, 0.01, 13.74], [-0.91, 3.61, 13.75], [-2.7, 2.28, 14.34], [-0.89, 5.48, 15.36], [-0.9, 2.93, 16.12], [-2.61, 1.34, 16.45], [-1.03, 4.83, 17.62], [-2.78, 3.25, 17.94], [-17.16, 4.24, 6.72], [-15.35, 1.4, 7.6], [-17.16, 0.12, 8.25], [-15.35, 3.68, 8.19], [-17.15, 2.4, 9.27], [-15.35, 5.31, 10.06], [-17.16, 0.7, 10.99], [-15.35, 3.05, 10.97], [-17.15, 4.34, 11.88], [-15.35, 1.32, 12.64], [-17.15, 0.02, 13.74], [-15.34, 3.6, 13.72], [-17.15, 2.3, 14.32], [-15.33, 5.45, 15.34], [-15.31, 2.85, 16.09], [-17.17, 1.41, 16.44], [-15.08, 4.74, 17.54], [-17.11, 3.58, 17.81], [-17.0, 4.67, 29.12], [-1.95, 3.03, 29.12], [-17.68, 2.51, 28.34], [-2.64, 5.2, 28.34], [-0.19, 0.03, 28.09], [-15.24, 1.78, 28.09], [-15.39, 4.71, 26.23], [-0.34, 3.0, 26.22], [-2.73, 2.35, 25.74], [-17.79, 5.35, 25.74], [-2.15, 0.03, 25.12], [-17.2, 1.79, 25.12], [-17.22, 4.74, 23.55], [-2.18, 2.96, 23.47], [-17.77, 2.36, 22.93], [-2.72, 5.33, 22.89], [-0.35, 0.04, 22.43], [-15.42, 1.81, 22.39], [-15.59, 4.89, 20.75], [-0.32, 2.91, 20.75], [-2.58, 2.54, 20.21], [-17.9, 5.17, 20.31], [-1.85, 0.06, 19.55], [-17.1, 1.99, 19.39], [-10.98, 4.67, 29.12], [-13.99, 3.03, 29.12], [-11.66, 2.51, 28.34], [-14.67, 5.2, 28.34], [-12.23, 0.03, 28.09], [-9.22, 1.78, 28.09], [-9.37, 4.71, 26.23], [-12.38, 3.0, 26.22], [-14.77, 2.35, 25.74], [-11.77, 5.35, 25.74], [-14.19, 0.03, 25.12], [-11.18, 1.79, 25.12], [-11.25, 4.73, 23.4], [-14.18, 3.0, 23.46], [-11.78, 2.35, 22.96], [-14.83, 5.39, 22.91], [-12.45, 0.09, 22.29], [-9.4, 1.75, 22.25], [-9.88, 4.79, 20.36], [-12.81, 2.89, 20.09], [-15.05, 2.61, 20.26], [-12.3, 5.16, 20.17], [-14.38, 0.07, 19.44], [-10.08, 1.97, 18.61], [-4.97, 4.67, 29.12], [-7.97, 3.03, 29.12], [-5.64, 2.51, 28.34], [-8.65, 5.2, 28.34], [-6.21, 0.03, 28.09], [-3.2, 1.78, 28.09], [-3.35, 4.71, 26.23], [-6.36, 3.0, 26.22], [-8.75, 2.35, 25.74], [-5.75, 5.35, 25.74], [-8.17, 0.03, 25.12], [-5.16, 1.79, 25.12], [-5.17, 4.73, 23.44], [-8.21, 3.0, 23.37], [-5.74, 2.35, 22.9], [-8.92, 5.34, 23.03], [-6.3, 0.07, 22.27], [-3.37, 1.79, 22.28], [-3.19, 4.74, 20.67], [-6.39, 2.95, 20.24], [-8.45, 2.01, 20.18], [-5.7, 5.15, 20.18], [-8.09, 5.73, 19.65], [-5.04, 0.77, 18.63]], "relaxed_positions_A": [[-13.54, 4.24, 6.72], [-11.74, 1.4, 7.6], [-13.55, 0.12, 8.25], [-11.74, 3.68, 8.19], [-13.54, 2.4, 9.27], [-11.74, 5.31, 10.06], [-13.54, 0.7, 10.99], [-11.74, 3.05, 10.97], [-13.54, 4.34, 11.88], [-11.74, 1.32, 12.64], [-13.55, 0.02, 13.71], [-11.73, 3.59, 13.76], [-13.53, 2.28, 14.35], [-11.75, 5.5, 15.29], [-11.74, 2.84, 16.14], [-13.53, 1.23, 16.44], [-12.11, 4.8, 17.45], [-13.5, 2.95, 18.09], [-9.93, 4.24, 6.72], [-8.13, 1.4, 7.6], [-9.93, 0.12, 8.25], [-8.13, 3.68, 8.19], [-9.93, 2.4, 9.27], [-8.13, 5.31, 10.06], [-9.93, 0.7, 10.99], [-8.13, 3.05, 10.97], [-9.93, 4.34, 11.88], [-8.13, 1.32, 12.64], [-9.93, 0.03, 13.73], [-8.12, 3.57, 13.73], [-9.93, 2.3, 14.35], [-8.13, 5.43, 15.28], [-8.15, 2.9, 16.13], [-9.9, 1.2, 16.41], [-7.97, 4.85, 17.5], [-10.05, 4.14, 18.27], [-6.32, 4.24, 6.72], [-4.52, 1.4, 7.6], [-6.32, 0.12, 8.25], [-4.51, 3.68, 8.19], [-6.32, 2.4, 9.27], [-4.51, 5.31, 10.06], [-6.32, 0.7, 10.99], [-4.51, 3.05, 10.97], [-6.32, 4.34, 11.88], [-4.51, 1.32, 12.64], [-6.3, -0.0, 13.75], [-4.53, 3.54, 13.76], [-6.35, 2.25, 14.4], [-4.53, 5.36, 15.33], [-4.53, 2.79, 16.13], [-6.37, 1.29, 16.58], [-4.67, 4.68, 17.57], [-6.41, 3.17, 18.11], [-2.71, 4.24, 6.72], [-0.9, 1.4, 7.6], [-2.71, 0.12, 8.25], [-0.9, 3.68, 8.19], [-2.71, 2.4, 9.27], [-0.9, 5.31, 10.06], [-2.71, 0.7, 10.99], [-0.9, 3.05, 10.97], [-2.71, 4.34, 11.88], [-0.9, 1.32, 12.64], [-2.72, 0.0, 13.76], [-0.91, 3.59, 13.76], [-2.7, 2.26, 14.36], [-0.89, 5.49, 15.36], [-0.9, 2.98, 16.13], [-2.61, 1.37, 16.5], [-1.02, 4.86, 17.63], [-2.77, 3.29, 17.96], [-17.16, 4.24, 6.72], [-15.35, 1.4, 7.6], [-17.16, 0.12, 8.25], [-15.35, 3.68, 8.19], [-17.15, 2.4, 9.27], [-15.35, 5.31, 10.06], [-17.16, 0.7, 10.99], [-15.35, 3.05, 10.97], [-17.15, 4.34, 11.88], [-15.35, 1.32, 12.64], [-17.14, 0.01, 13.75], [-15.34, 3.58, 13.73], [-17.15, 2.29, 14.34], [-15.32, 5.42, 15.35], [-15.3, 2.85, 16.11], [-17.2, 1.44, 16.45], [-15.06, 4.72, 17.55], [-17.11, 3.57, 17.85], [-17.03, 4.63, 29.16], [-1.98, 2.99, 29.16], [-17.71, 2.47, 28.38], [-2.66, 5.15, 28.38], [-0.22, -0.02, 28.13], [-15.27, 1.74, 28.13], [-15.41, 4.66, 26.27], [-0.37, 2.95, 26.26], [-2.75, 2.31, 25.78], [-17.81, 5.31, 25.78], [-2.17, -0.02, 25.16], [-17.22, 1.74, 25.16], [-17.22, 4.7, 23.6], [-2.21, 2.91, 23.53], [-17.78, 2.31, 22.98], [-2.76, 5.28, 22.94], [-0.36, 0.0, 22.49], [-15.41, 1.77, 22.44], [-15.6, 4.87, 20.84], [-0.3, 2.89, 20.82], [-2.57, 2.45, 20.23], [-17.88, 5.17, 20.37], [-1.83, 0.05, 19.61], [-17.07, 1.98, 19.43], [-11.01, 4.63, 29.16], [-14.02, 2.99, 29.16], [-11.69, 2.47, 28.38], [-14.7, 5.15, 28.38], [-12.26, -0.02, 28.13], [-9.25, 1.74, 28.13], [-9.39, 4.66, 26.27], [-12.4, 2.95, 26.26], [-14.79, 2.31, 25.78], [-11.79, 5.31, 25.78], [-14.21, -0.02, 25.16], [-11.2, 1.74, 25.16], [-11.26, 4.68, 23.45], [-14.18, 2.94, 23.54], [-11.78, 2.31, 22.97], [-14.82, 5.36, 22.97], [-12.46, 0.04, 22.33], [-9.43, 1.71, 22.3], [-9.86, 4.83, 20.38], [-12.79, 2.83, 20.15], [-15.02, 2.54, 20.32], [-12.3, 5.1, 20.21], [-14.41, 0.02, 19.47], [-10.06, 2.0, 18.61], [-4.99, 4.63, 29.16], [-8.0, 2.99, 29.16], [-5.67, 2.47, 28.38], [-8.68, 5.15, 28.38], [-6.24, -0.02, 28.13], [-3.23, 1.74, 28.13], [-3.38, 4.66, 26.27], [-6.39, 2.95, 26.26], [-8.77, 2.31, 25.78], [-5.77, 5.31, 25.78], [-8.19, -0.02, 25.16], [-5.18, 1.74, 25.16], [-5.19, 4.69, 23.48], [-8.23, 2.94, 23.44], [-5.73, 2.3, 22.92], [-8.9, 5.29, 23.01], [-6.31, 0.02, 22.3], [-3.38, 1.75, 22.32], [-3.17, 4.67, 20.69], [-6.41, 2.95, 20.29], [-8.48, 2.01, 20.24], [-5.63, 5.12, 20.18], [-8.03, 5.75, 19.67], [-4.99, 0.78, 18.64]], "largest_force_eV_per_A": 0.023}, "notes_on_the_results": {"warnings": ["The joined cell has rearranged, moving an atom of S in CuS₂ by 1.5 Å, and another search could end elsewhere.", "The crystals have begun to react or mix, and the values include that. These atoms have lost at least half of their shortest bonds to their own crystal, and are bonded to the other: 3 S of CuS₂ (from S to Si) and 1 S of CuS₂ (from S to Ir).", "Alone, the slab of Ir₄Si₅ has rearranged, moving an atom of Si by 1.9 Å. Its bare levels are that slab's, and the work is measured against it."]}, "run_times": ["structure search with the learned potential PET-MAD and D3 (162 atoms): 386 s on 16 vCPUs (Intel Xeon).", "r²SCAN+rVV10 relaxation of a slab in our DFT code, 7 runs (72 to 162 atoms): 87 to 1,168 s each on 16 vCPUs (Intel Xeon).", "r²SCAN+rVV10 single point of a slab in our DFT code, 7 runs (72 to 162 atoms): 82 to 413 s each on 16 vCPUs (AMD EPYC, Intel Xeon)."]}